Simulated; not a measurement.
{"formula": "Sc4Rh2PtSn", "space_group": "R-3m", "property": "optical response and colour of a metal", "method": {"name": "r²SCAN", "program": "dft", "known_error": "In our tests on 21 metals, its reflectance near 633 nm missed the measured one by 4 percentage points in the median, but by 19 to 28 in copper, TiN and AuAl₂, and in an earlier test by 38 in VN."}, "notes": ["The spectrum is that of independent particles, without local fields or spin–orbit coupling. The free electrons' damping isn't calculated, but taken as 0.1 eV. The transitions between bands are smeared by 0.1 eV, and their lifetimes, which would smooth peaks and dips, are left out.", "A reflectance is a flat surface's at normal incidence, and the colour is that of its mirror reflection in daylight. They and ε are means over polarisations. The film is free-standing and has that mean ε, and the sunlight is AM1.5G. The sphere is far smaller than the wavelength, and a value for a range is a mean over photon energy. The dip is the lowest clear local minimum from 390 to 750 nm, and its place is only rough.", "The lowest plasmon is taken as the first energy at which ε₁ rises through zero with an ε₂ under 2, or under 5 if that zero is sharp. The strongest peak of energy loss can lie far higher. Over 8 eV ε₁ often grazes zero, so the plasmon can be many eV wide, and another zero could have counted. Its energy hasn't been tested against measurement."], "structure": {"cell": {"a": 4.689, "c": 23.078}, "sites": [["Sc", "6c", 0, 0, 0.1183], ["Sc", "6c", 0, 0, 0.3698], ["Rh", "6c", 0, 0, 0.2472], ["Pt", "3a", 0, 0, 0], ["Sn", "3b", 0, 0, 0.5]], "relaxed_in": "r²SCAN", "starting_structure": "a calculated one from the Alexandria database"}, "values": {"unscreened_plasma_energy_of_free_electrons_eV": 3.75, "least_unscreened_plasma_energy_over_polarisations_eV": 3.59, "polarisation_of_plasmon_and_onset": "none, as they are those of the mean ε", "lowest_plasmon_eV": 12.98, "interband_onset_eV": null, "reflectance_percent": {"450 nm": 37, "550 nm": 30, "633 nm": 44, "650 nm": 48}, "permittivity_at_633_nm": {"ε1": -2.2, "ε2": 7.1}, "dip_in_reflectance": {"wavelength_nm": 530, "reflectance_percent": 30}, "interband_ε2": {"0.5 eV": 112, "0.75 eV": 47, "1 eV": 27, "1.25 eV": 16, "1.5 eV": 10, "2 eV": 6.8, "3 eV": 10, "5 eV": 12}, "plasmonic_quality_−ε1/ε2_at_633_nm": 0.31, "colour_CIELAB": {"L*": 64, "a*": 12, "b*": -4, "C*": 13}, "sunlight_absorbed_by_an_opaque_piece_percent": 42, "daylight_through_a_10_nm_film_percent": 51, "width_of_hyperbolic_range_eV": 0.0, "absorption_of_a_small_sphere_in_water_um2_per_um3": {"400 to 700 nm": 20, "700 to 1350 nm": 7.5}, "mean_interband_ε2_from_800_to_2500_nm": 34}, "ground_state": {"method": "r²SCAN", "program": "dft", "energy_above_hull_meV_per_atom": 100, "magnetic_order": "none"}, "notes_on_the_results": {"notes": ["The free electrons' plasma energy is 3.75 eV (3.8 across c and 3.6 along c). The mean ε₁ first rises through zero at 2.09 eV, but with an ε₂ of 6.8 that is too damped to count as a plasmon. The lowest zero that is sharp, or has little loss, is the plasmon at 12.98 eV.", "Up to 8 eV, the mean ε₂ of the transitions between bands has a local peak of 14 at 4.0 eV. It is already over 1 at 0.3 eV, the lowest energy that is looked at, so no onset is given. A clear window, in which it stays under 1 just above the plasmon, is looked for only where the plasmon lies under 5 eV.", "At 633 nm, depending on the polarisation, it reflects 43% across c and 47% along c, a contrast of 5 points by the unrounded values.", "Between 0.5 and 5 eV, a small sphere of it in water absorbs with its most prominent peak at 1.96 eV, where its cross-section for each volume is 29 μm² per μm³ and ε is −2.0 + 6.3i for the polarisation that absorbs most. By 5 eV that cross-section has risen further, to 45. The sphere's plasmon needs ε₁ near −3.5 and a small ε₂."]}, "run_times": {"this_property": ["r²SCAN single point with independent-particle optics (8 atoms, 500 k-points, 135 bands, k·p interpolation between the k-points): 85 s on 4 vCPUs (Intel Xeon)."]}}